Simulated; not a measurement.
{"formula": "SrYAgSeS2", "space_group": "Cmcm", "property": "elastic stiffness", "method": {"name": "r²SCAN, from the stresses under strains of about 1% with the atoms relaxed, at 0 K", "program": "dft", "known_error": "In our tests of r²SCAN on semiconductors and insulators without moments, the bulk modulus was typically 6% from the measured one (167 crystals), and the shear modulus 4%, mostly too high (57)."}, "notes": ["The constants are the independent ones, in Voigt's notation, with x along a and y in the plane of a and b.", "The remaining notes are on the crystal's structure and ground state.", "r²SCAN puts Cu's and Ag's filled d levels too high, so such a compound's gap is typically 0.6 to 1.1 eV too narrow, and can close."], "structure": {"cell": {"a": 4.06, "b": 13.579, "c": 10.621}, "sites": [["Ag", "4c", 0, 0.4747, 0.25], ["Sr", "4c", 0, 0.765, 0.25], ["Y", "4a", 0, 0, 0], ["Se", "4c", 0, 0.0961, 0.25], ["S", "8f", 0, 0.3667, 0.0605]], "relaxed_in": "r²SCAN", "starting_structure": "a calculated one from the Open Quantum Materials Database"}, "values": {"bulk_modulus_GPa": null, "shear_modulus_GPa": null, "young_modulus_GPa": null, "poisson_ratio": null, "elastically_stable": false, "elastic_constants_GPa": {"C11": 121, "C12": 35.5, "C13": 24.5, "C22": 77.9, "C23": 22.0, "C33": 84.1, "C44": -18.9, "C55": 26.8, "C66": 35.9}, "density_g_per_cm3": 4.85}, "ground_state": {"method": "r²SCAN", "program": "dft", "energy_above_hull_meV_per_atom": 70, "magnetic_order": "none"}, "notes_on_the_results": {"notes": ["The crystal is mechanically unstable, and has no moduli: the strain ε₄ lowers its energy."]}, "run_times": {"this_property": ["r²SCAN relaxation in a fixed cell for the elastic constants, 7 runs (12 atoms, 80 k-points): from 10 s (3 steps) to 18 s (5 steps) on 16 vCPUs, summing to 1.8 min."]}}